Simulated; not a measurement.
{"formula": "Ca2ScInO5", "space_group": "Cmc2_1", "property": "band gap under pressure", "method": {"name": "r²SCAN, from cells of slightly less and more volume with the shape and atoms relaxed, at 0 K", "program": "dft", "known_error": "In our tests of r²SCAN on nine mostly stiff crystals without moments, the gap's dE/d ln V was on average 1.0 eV from the measured one and its dE/dP 7 meV per GPa, though a soft crystal's error per GPa can be many times that."}, "notes": ["The remaining notes are on the crystal's structure and ground state.", "The gap in r²SCAN is typically 20 to 30% too narrow, by our tests."], "caution": "Some of these results are doubtful; see the notes after them.", "values": {"gap_slope_with_pressure_meV_per_GPa": null, "gap_slope_with_log_volume_eV": null, "least_direct_gap_slope_with_log_volume_eV": null, "hydrostatic_bulk_modulus_GPa": 59.2}, "structure": {"cell": {"a": 3.357, "b": 13.071, "c": 11.051}, "sites": [["Ca", "4a", 0, 0.0868, 0], ["Ca", "4a", 0, 0.1494, 0.4036], ["Sc", "4a", 0, 0.4632, 0.2192], ["In", "4a", 0, 0.2352, 0.6558], ["O", "4a", 0, 0.0686, 0.6255], ["O", "4a", 0, 0.2647, 0.0158], ["O", "4a", 0, 0.2973, 0.2769], ["O", "4a", 0, 0.3941, 0.6491], ["O", "4a", 0, 0.4888, 0.8898]], "relaxed_in": "r²SCAN", "starting_structure": "a calculated one from the Alexandria database"}, "ground_state": {"method": "r²SCAN", "program": "dft", "energy_above_hull_meV_per_atom": 105, "band_gap_eV": 3.4, "magnetic_order": "none"}, "notes_on_the_results": {"notes": ["With 2% less and more volume (steps of 0.02 in ln V), and the shape and atoms relaxed, the pressure changes by +1.08 and −1.29 GPa, which is a bulk modulus of 59.2 GPa. Each 1% of volume changes a by 0.18%, b by −0.18% and c by 1.00%.", "The r²SCAN gap changes by +20 meV when squeezed and by 0 meV when stretched. Those make no single slope. The squeezed side alone gives a dE/d ln V of −0.99 eV and the stretched side −0.02, and neither counts as a result.", "The least direct gap changes by +11 meV when squeezed and by +9 meV when stretched. Those make no single slope. The squeezed side alone gives a dE/d ln V of −0.53 eV and the stretched side 0.45, and neither counts as a result."]}, "run_times": {"this_property": ["r²SCAN relaxation in a fixed cell, 8 runs (18 atoms, 180 k-points): from 24 s to 50 s (both of those: 5 steps) on 16 vCPUs, summing to 3.9 min.", "r²SCAN single point with band energies, 3 runs (18 atoms): from 25 s (48 k-points, bands at 31 k-points) to 27 s (81 k-points, bands at 30 k-points) on 4 vCPUs (Intel Xeon), summing to 78 s.", "Together these used 68 vCPU-minutes."]}}